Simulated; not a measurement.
{"formula": "Ge4Te3Se", "space_group": "P2/c", "property": "a calculation that gave no result", "of": {"calculation": "band gap's change with temperature"}, "method": {"name": "the non-adiabatic theory of Allen, Heine and Cardona, with r²SCAN's electrons and harmonic phonons from displaced atoms in a supercell", "program": "VASP 6.6.1, and our DFT code for the ground state and the response to a field"}, "caution": "Some of these results are doubtful; see the notes after them.", "structure": {"cell": {"a": 7.178, "b": 8.523, "c": 7.197, "beta": 109.95}, "sites": [["Ge", "4g", 0.2473, 0.1483, 0.4917], ["Ge", "4g", 0.2679, 0.3413, 0.0157], ["Te", "2e", 0, 0.3722, 0.25], ["Te", "2e", 0, 0.8774, 0.25], ["Te", "2f", 0.5, 0.6231, 0.25], ["Se", "2f", 0.5, 0.1377, 0.25]], "relaxed_in": "r²SCAN+rVV10", "starting_structure": "a calculated one from the Alexandria database"}, "ground_state": {"method": "r²SCAN+rVV10", "program": "our DFT code", "energy_above_hull_meV_per_atom": 60, "magnetic_order": "none"}, "notes_on_the_results": {"notes": ["In r²SCAN it has an imaginary phonon, of 8i meV, away from Γ, so there are no harmonic vibrations to average over. So soft a mode depends on the functional and the meshes, and needn't mean that the crystal distorts. That phonon's wave vector is (0.5, 0, −0.5), in the reciprocal axes of the cell that is given.", "The vibrations are calculated without rVV10, in the cell that was relaxed with it, so this may come from the calculation and not from the crystal.", "The gap is narrower than any on which the supercell's one wave vector has been tested, so that may screen the vibrations wrongly.", "The remaining notes are on the crystal's structure and ground state.", "In r²SCAN+rVV10, a gap as narrow as this crystal's is often half the real one, or less."]}, "run_times": {"this_calculation": ["Our DFT code, r²SCAN single point (16 atoms, 120 k-points): 43 s on 4 vCPUs (Intel Xeon 6975P-C).", "Our DFT code, r²SCAN DFPT permittivity and Born charges with their ground state (16 atoms, 120 k-points, further k-points of its own for the field's response): 9.6 min on 16 vCPUs (AMD EPYC).", "The learned potential PET-OMAD, relaxation, and quasi-harmonic phonons in supercells (16-atom unit cell): 51 s on 16 vCPUs (Intel Xeon).", "The learned potential PET-MAD, relaxation, and quasi-harmonic phonons in supercells (16-atom unit cell): 2.1 min on 16 vCPUs (AMD EPYC)."]}}